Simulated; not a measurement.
{"formula": "LuFeO3", "space_group": "Pnma", "property": "relaxed structure and ground state", "method": {"name": "PBE0", "program": "dft", "in_general": "The crystal is relaxed with density functional theory in a plane-wave PAW code, using PBE0, a hybrid functional with a quarter of exact exchange, with spin. DFT starts from a learned potential's guess (PET-MAD or PET-OMat) where that lies near the starting structure, and from the starting structure too where the guess goes far. A few collinear magnetic orders are tried wherever a moment survives, and the relaxation keeps the starting symmetry unless such an order lowers it. All this is at 0 K, for perfectly ordered crystals, without zero-point energy, spin–orbit coupling, a Hubbard U or long-range dispersion forces. Here r²SCAN relaxes each crystal first and searches its magnetic orders. PBE0 then relaxes it again on a coarser k-mesh, and its energy is corrected to the usual mesh by the change that r²SCAN shows between the two. In HSE06, where we tested it, that leaves an error of about 2 meV per atom in an insulator, and up to 20 in a metal. Where both functionals give a crystal no moments and a gap of over 0.15 eV, and r²SCAN shows that the coarser mesh displaces its structure, that is corrected in the same way."}, "values": {"volume_Å3_per_atom": 10.95, "density_g_per_cm3": 8.46, "formation_energy_eV_per_atom": -2.732, "band_gap_eV": 4.46, "least_direct_gap_eV": 4.46, "magnetic_order": "antiferromagnetic", "net_spin_moment_μB_per_formula_unit": 0.0, "largest_atomic_spin_moment_μB": 3.98}, "structure": {"cell": {"a": 5.543, "b": 7.584, "c": 5.209}, "sites": [["Lu", "4c", 0.0707, 0.25, 0.4786], ["Fe", "4a", 0, 0, 0], ["O", "4c", 0.4534, 0.25, 0.6216], ["O", "8d", 0.194, 0.5623, 0.6911]], "relaxed_in": "PBE0", "starting_structure": "a measured one from the Crystallography Open Database", "before_relaxation": {"space_group": "Pnma", "cell": {"a": 5.547, "b": 7.565, "c": 5.213}, "sites": [["Lu", "4c", 0.0715, 0.25, 0.48], ["Fe", "4a", 0, 0, 0], ["O", "4c", 0.4539, 0.25, 0.6199], ["O", "8d", 0.1929, 0.5621, 0.6893]]}}, "measured": ["Measured at an unlisted temperature: a = 5.547 Å, b = 7.565 Å and c = 5.213 Å (Marezio et al., Acta Crystallographica B 26, 2008, 1970; COD 2107090). The relaxed volume is 0.1% larger. In the measured cell, the relaxed fractional coordinates put every atom within 0.02 Å of its measured place."], "notes_on_the_results": {"notes": ["Relaxed LuFeO₃: space group Pnma, 20 atoms in the primitive cell, 10.95 Å³ per atom, 8.46 g/cm³", "Neighbours: Lu has 8 O at 2.18 to 2.70 Å [1 more O at 3.19 Å]. Fe has 6 O (2 at 1.99 and 4 at 2.02 Å) [FeO₆ octahedron]. O1 has 2 Fe at 2.02 Å and 2 Lu at 2.18 and 2.25 Å. O2 has 2 Fe at 1.99 and 2.02 Å (143° apart) and 3 Lu (1 at 2.23, 1 at 2.44 and 1 at 2.70 Å). The shortest Lu–Fe distance is 3.04 Å, Lu–Lu 3.65 Å and Fe–Fe 3.79 Å.", "Formation energy: −2.732 eV per atom, from hcp Lu (space group P6_3/mmc, ferromagnetic in the lowest state that our search found in PBE0, unlike the real metal), ferromagnetic bcc Fe (space group Im-3m) and O₂ molecules.", "Magnetism: antiferromagnetic, with no net moment. Spins are opposed in all of the Fe–Fe pairs at 3.80 Å and in none at 5.21 Å. The spins form alternating (110) layers, 2.2 Å apart. The pairs that O bridges at over 140° are Fe–O–Fe at 3.80 Å (140 to 143°), all opposed. The moments within atomic spheres, whose radii are about 0.4 of each atom's shortest bond and so grow with it, are Fe ±3.98 μB. r²SCAN searched the magnetic orders from 18 collinear starts, and its best with opposed spins was then relaxed in PBE0, as were parallel spins. In PBE0 it lies 182 meV per Fe below them. In r²SCAN itself, the best order with opposed spins lies 270 meV per Fe below parallel spins.", "r²SCAN had relaxed the crystal to 10.89 Å³ per atom.", "Band gap (PBE0): 4.46 eV, direct, at the zone-boundary point k = (0, 0.5, 0.5). On this structure r²SCAN's gap is 1.69 eV, and direct. Here k is in the reciprocal axes of the conventional cell."]}, "run_times": {"this_calculation": ["r²SCAN single point, 7 runs (20 atoms): from 11 s (72 k-points, light settings) to 25 s (72 k-points, spin-polarised, light settings) on 4 vCPUs, summing to 1.9 min.", "r²SCAN single point, 21 runs (spin-polarised): from 7 s (20 atoms, 72 k-points, light settings) to 52 s (40 atoms, 36 k-points, light settings) on 16 vCPUs, summing to 6.8 min.", "r²SCAN relaxation, 2 runs (20 atoms, spin-polarised): 10 s (54 k-points, 5 steps) and 11 s (90 k-points, 6 steps) on 16 vCPUs (AMD EPYC).", "PBE0 single point, 2 runs (20 atoms, 24 k-points, spin-polarised): 37 to 40 s each on 16 vCPUs (AMD EPYC).", "PBEsol+U single point, 2 runs (20 atoms, 18 k-points, spin-polarised): 16 s each on 4 vCPUs (Intel Xeon).", "PBE0 single point, 2 runs (20 atoms, 24 k-points, spin-polarised): 1.8 to 2.1 min each on 16 vCPUs (AMD EPYC).", "PBE0 relaxation, 2 runs (20 atoms, 24 k-points, spin-polarised): 74 s (4 steps) and 2.1 min (5 steps) on 16 vCPUs (AMD EPYC).", "r²SCAN single point with band energies, 2 runs (20 atoms, 200 k-points, spin-polarised): 14 s (bands at 10 k-points) and 22 s (bands at 102 k-points) on 16 vCPUs (AMD EPYC).", "PBE0 single point with band energies (20 atoms, 32 k-points, bands at 1 k-point, spin-polarised): 64 s on 16 vCPUs (AMD EPYC).", "Together these used 4.8 vCPU-hours."]}}